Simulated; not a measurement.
{"formula": "MgZrRuPt", "space_group": "F-43m", "property": "optical response and colour of a metal", "method": {"name": "r²SCAN", "program": "dft", "known_error": "In our tests on 21 metals, its reflectance near 633 nm missed the measured one by 4 percentage points in the median, but by 19 to 28 in copper, TiN and AuAl₂, and in an earlier test by 38 in VN."}, "notes": ["The spectrum is that of independent particles, without local fields or spin–orbit coupling. The free electrons' damping isn't calculated, but taken as 0.1 eV. The transitions between bands are smeared by 0.1 eV, and their lifetimes, which would smooth peaks and dips, are left out.", "A reflectance is a flat surface's at normal incidence, and the colour is that of its mirror reflection in daylight. They and ε are means over polarisations. The film is free-standing and has that mean ε, and the sunlight is AM1.5G. The sphere is far smaller than the wavelength, and a value for a range is a mean over photon energy. The dip is the lowest clear local minimum from 390 to 750 nm, and its place is only rough.", "The lowest plasmon is taken as the first energy at which ε₁ rises through zero with an ε₂ under 2, or under 5 if that zero is sharp. The strongest peak of energy loss can lie far higher. Over 8 eV ε₁ often grazes zero, so the plasmon can be many eV wide, and another zero could have counted. Its energy hasn't been tested against measurement."], "structure": {"cell": {"a": 6.41}, "sites": [["Mg", "4a", 0, 0, 0], ["Zr", "4b", 0.5, 0.5, 0.5], ["Ru", "4c", 0.25, 0.25, 0.25], ["Pt", "4d", 0.75, 0.75, 0.75]], "relaxed_in": "r²SCAN", "starting_structure": "a calculated one from the Alexandria database"}, "values": {"unscreened_plasma_energy_of_free_electrons_eV": 2.64, "lowest_plasmon_eV": 13.26, "interband_onset_eV": null, "reflectance_percent": {"450 nm": 45, "550 nm": 47, "633 nm": 48, "650 nm": 46}, "permittivity_at_633_nm": {"ε1": 2.9, "ε2": 17}, "dip_in_reflectance": {"wavelength_nm": 490, "reflectance_percent": 44}, "interband_ε2": {"0.5 eV": 90, "0.75 eV": 71, "1 eV": 58, "1.25 eV": 41, "1.5 eV": 24, "2 eV": 17, "3 eV": 16, "5 eV": 11}, "colour_CIELAB": {"L*": 74, "a*": 1, "b*": 2, "C*": 2}, "sunlight_absorbed_by_an_opaque_piece_percent": 42, "daylight_through_a_10_nm_film_percent": 28, "absorption_of_a_small_sphere_in_water_um2_per_um3": {"400 to 700 nm": 14, "700 to 1350 nm": 5.2}, "mean_interband_ε2_from_800_to_2500_nm": 56}, "ground_state": {"method": "r²SCAN", "program": "dft", "energy_above_hull_meV_per_atom": 52, "magnetic_order": "none"}, "notes_on_the_results": {"notes": ["The mean ε₁ first rises through zero at 0.23 eV, but with an ε₂ of 106 that is too damped to count as a plasmon. The lowest zero that is sharp, or has little loss, is the plasmon at 13.26 eV.", "Up to 8 eV, the mean ε₂ of the transitions between bands has local peaks of 90 at 0.5 eV and 18 at 3.4 eV. It is already over 1 at 0.3 eV, the lowest energy that is looked at, so no onset is given. A clear window, in which it stays under 1 just above the plasmon, is looked for only where the plasmon lies under 5 eV.", "Between 0.5 and 5 eV, a small sphere of it in water absorbs with its most prominent peak at 1.80 eV, where its cross-section for each volume is 15 μm² per μm³ and ε is −1.4 + 13i. By 5 eV that cross-section has risen further, to 47. The sphere's plasmon needs ε₁ near −3.5 and a small ε₂."]}, "run_times": {"this_property": ["r²SCAN single point with independent-particle optics (4 atoms, 1,024 k-points, 66 bands, k·p interpolation between the k-points): 28 s on 4 vCPUs (Intel Xeon)."]}}